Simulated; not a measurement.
{"film": "amorphous Ga–Zn oxide (Ga:Zn = 1:1)", "defect": "an oxygen vacancy", "method": "Plane-wave PAW DFT in VASP 6.6.1, with the potentials In_d, Ga_d_GW, Zn, O and H, at 450 eV, in a periodic amorphous cell of about 72 metal atoms, made self-consistent at the one k-point (¼, ¼, ¼). Each run begins with a rough one in PBEsol, which in a charged cell gives a BRMIX warning, as it starts from neutral atoms. Every run is a single point at a structure that r²SCAN relaxed in our DFT code, in a cell that a learned potential had quenched. A defect's structure is a minimum from a search about one site. It needn't be the lowest there, nor its charge the stable one. The cell has one defect for about 100 O, and a uniform background cancels any charge. Its O are matched to the perfect film's by the least movement, which also names any vacant site, and a distance from the defect is from the nearest of that site and its H. r²SCAN and LAK are meta-GGAs, and HSE06 is a screened hybrid. A quadrupole coupling, as NMR sees it, is C_Q = eQV_zz/h, where V_zz is the largest principal value in size of the electric field gradient at the nucleus, with the atoms at rest and no spin. η is that tensor's asymmetry, from 0 to 1, and near 1 the sign of C_Q means little. Q is 2.85783 for ²H, −25.58 for ¹⁷O, 772 for ¹¹⁵In, 107 for ⁷¹Ga and 122 for ⁶⁷Zn, in mb (Pyykkö, Mol. Phys. 116, 1328, 2018), the last good to 8%. The cores are frozen, so their polarisation is left out. The atoms described are any H, any hydroxyl's O, the nearest metal to any H on metal and, where electrons are trapped, the nearby metal or pair of metals whose spheres gain most s electrons in r²SCAN. Beside an H, those must also match the metals that hold the electrons in our DFT code. If that leaves no O or no metal, the most changed one is added, which is that within 4 Å whose 1s level the defect moves most, up or down. In, Ga and Zn count as bonded to O within 2.65, 2.35 and 2.5 Å, and to H within 2.45, 2.2 and 2.25, and H to O within 1.3.", "film's_making": "The film is modelled by 8 cubic, periodic and stoichiometric cells of 162 atoms, with no surface and no hydrogen of their own. A learned potential cooled each from a melt, at 10 K/ps from 1,900 to 700 K, at no pressure. r²SCAN relaxed the cells to zero pressure, though a cube keeps a shear stress of about 1 GPa, and aged them: it put a vacancy (neutral, and +2) or a proton at each O, or a hydride beside each metal atom, relaxed, undid that and relaxed again, and kept any form that was over 0.04 eV lower with no O–O or metal–metal bond. A wider search can still find lower ones. A sputtered or ALD film isn't made so, and its structure may differ.", "known_errors": "Against PySCF's r²SCAN with all electrons in 11 small molecules, the gradients at In, Ga and Zn were on average 10 to 12% too small with the usual potentials, and 2 to 4% with semicore ones, which free the next s and p shells. With either they were about 4% too small at O, and 3% too large at H. In four cells of amorphous InGaZnO₄, semicore potentials raised In's by 10%, Ga's by 9% and Zn's by 4%. No value here is corrected for that. In five defects' cells with the usual potentials, a cutoff of 600 eV or four k-points moved an element's in r²SCAN by under 1% on average. No larger cell was tried, and no second code has repeated a film.", "lab_check": "Against seven measured couplings of Zn, Ga and O in crystalline oxides and hydroxides, r²SCAN's median miss was 20%, which misses our bar of 15%, LAK's 20% and HSE06's 18%. r²SCAN's were 20 to 26% too small at three Ga, 43% at the one Zn, and up to 17% too large at three O. With semicore potentials, which we tried afterwards, its median miss was 18%. We found none at In or H, or in a film.", "series": "Quadrupole couplings: oxygen vacancies in amorphous Ga–Zn oxide (Ga:Zn = 1:1)", "cell": {"name": "cell 8, site 152", "atoms_with_no_defect": "Ga36 Zn36 O90", "side_Å": 12.65, "film's_density_g/cm³": 5.17}, "charge": "+2", "metals_about_the_vacant_site_in_the_perfect_film": "Ga2Zn2", "atoms_within_4_Å_of_the_defect_or_described_below,_by_their_numbers_in_this_cell,_xyz_in_Å": "the vacant site: 0.00 0.00 0.00; Ga 8: -1.53 -1.52 0.16; O 121: -1.43 -0.40 1.61; O 118: 1.49 1.74 -0.07; Zn 45: -0.36 2.36 -0.02; Zn 64: 1.52 -1.87 -0.54; Ga 13: 1.91 0.84 1.49; O 154: 2.09 -1.02 1.15; O 143: -0.20 -2.57 -0.49; O 116: -2.60 -0.91 -1.27; O 82: 0.70 1.21 2.78; O 73: -1.16 2.20 -1.88; O 117: 2.23 -0.96 -2.09; Ga 19: -0.39 -0.26 3.17; O 120: -1.98 2.59 0.88; Ga 2: 2.62 1.99 -1.58; Zn 63: -3.17 0.21 2.20; Zn 59: -1.96 -0.93 -3.23; O 135: 1.62 1.84 -3.09; O 89: -2.62 -2.97 0.58", "nuclei": [{"nucleus": "¹⁷O of atom 143", "is": "the most changed O within 4 Å", "neighbours_(and_how_many_O_each_metal_has)": "Ga at 1.81 Å (4 O), Zn at 1.87 Å (4 O), Zn at 2.07 Å (5 O)", "from_the_defect_Å": 2.63, "in_the_perfect_film": "Zn at 1.86 Å (5 O), Ga at 1.88 Å (5 O), Zn at 1.94 Å (5 O)", "moved_from_there_Å": 0.14, "in_the_perfect_film_in_r²SCAN": {"C_Q_MHz": 3.43, "η": 0.32}, "C_Q_MHz": {"r²SCAN": 4.82, "LAK": 4.4, "HSE06": 5.03}, "η": {"r²SCAN": 0.26, "LAK": 0.31, "HSE06": 0.25}}, {"nucleus": "⁶⁷Zn of atom 64", "is": "the most changed metal within 4 Å", "neighbours": "O at 1.87, 1.93, 1.97 and 2.10 Å; nearest metal Zn at 2.85 Å", "from_the_defect_Å": 2.47, "in_the_perfect_film": "O at 1.86, 1.91, 1.98, 2.25 and 2.26 Å; nearest metal Ga at 2.83 Å", "moved_from_there_Å": 0.24, "in_the_perfect_film_in_r²SCAN": {"C_Q_MHz": 25.1, "η": 0.92}, "C_Q_MHz": {"r²SCAN": 23.8, "LAK": 24.2, "HSE06": 24.2}, "η": {"r²SCAN": 0.78, "LAK": 0.76, "HSE06": 0.81}}], "other_atoms_within_4_Å": {"columns": "the atom (and its neighbours), its distance from the defect in Å, C_Q in MHz in the perfect film in r²SCAN, the same here in r²SCAN, LAK and HSE06, and η here in r²SCAN", "rows": ["Ga 8 (4 O, was 5 O) 2.17 14.1 -10.7 -10.8 -11.4 0.72", "O 121 (Ga2Zn, was Ga2Zn2) 2.19 4.67 5.45 5.13 5.59 0.85", "O 118 (Ga2Zn, was Ga2Zn2) 2.29 2.90 5.21 4.87 5.38 0.37", "Zn 45 (4 O) 2.38 25.9 -32.2 -32.4 -33.6 0.83", "Ga 13 (4 O, was 5 O) 2.56 9.5 15.6 15.6 16.2 0.71", "O 154 (Ga2Zn2) 2.60 1.93 2.78 2.68 2.87 0.65", "O 116 (GaZn3) 3.03 2.42 2.07 1.91 2.13 0.27", "O 82 (Ga2Zn) 3.11 5.12 5.06 4.69 5.25 0.39", "O 73 (Ga2Zn) 3.12 5.46 -4.20 -3.97 4.33 0.97", "O 117 (GaZn3) 3.20 2.43 2.44 2.28 2.51 0.50", "Ga 19 (4 O) 3.21 9.2 13.1 13.1 13.6 0.82", "O 120 (GaZn2) 3.38 5.49 4.03 3.83 4.19 0.10", "Ga 2 (4 O) 3.65 -16.9 -12.6 -12.5 -13.2 0.77", "Zn 63 (4 O) 3.87 24.9 17.4 17.6 17.9 0.46", "Zn 59 (4 O) 3.89 19.2 -21.7 -21.9 -22.4 0.95", "O 135 (Ga2Zn) 3.94 5.22 5.19 4.77 5.37 0.23", "O 89 (GaZn3) 4.00 2.42 2.64 2.51 2.75 0.57"]}, "run_times": ["r²SCAN ground state, with core levels and field gradients, in VASP, 2 runs (161 to 162 atoms): 551 to 603 s each on 16 vCPUs (AMD EPYC).", "LAK ground state, with core levels and field gradients, in VASP (161 atoms): 718 s on 16 vCPUs (AMD EPYC).", "HSE06 ground state, with core levels and field gradients, in VASP (161 atoms): 4,370 s on 16 vCPUs (AMD EPYC)."]}